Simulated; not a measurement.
{"formula": "NaGeSbO5", "space_group": "C2/c", "property": "band gap under pressure", "method": {"name": "r²SCAN, from cells of slightly less and more volume with the shape and atoms relaxed, at 0 K", "program": "dft", "known_error": "In our tests of r²SCAN on nine mostly stiff crystals without moments, the gap's dE/d ln V was on average 1.0 eV from the measured one and its dE/dP 7 meV per GPa, though a soft crystal's error per GPa can be many times that."}, "notes": ["The slopes leave out spin–orbit coupling, which can change them.", "The remaining notes are on the crystal's structure and ground state.", "The gap in r²SCAN is typically 20 to 30% too narrow, by our tests."], "caution": "The crystal's structure or ground state is in some doubt; see the notes after the results.", "structure": {"cell": {"a": 6.742, "b": 8.904, "c": 7.248, "beta": 114.75}, "sites": [["Na", "4e", 0, 0.3331, 0.25], ["Ge", "4e", 0, 0.686, 0.25], ["Sb", "4a", 0, 0, 0], ["O", "4e", 0, 0.0785, 0.25], ["O", "8f", 0.1097, 0.2023, 0.6161], ["O", "8f", 0.192, 0.4368, 0.9213]], "relaxed_in": "r²SCAN", "starting_structure": "a measured one from the Crystallography Open Database"}, "values": {"gap_slope_with_pressure_meV_per_GPa": 76.1, "gap_slope_with_log_volume_eV": -7.48, "least_direct_gap_slope_with_log_volume_eV": -7.48, "hydrostatic_bulk_modulus_GPa": 98.3}, "ground_state": {"method": "r²SCAN", "program": "dft", "energy_above_hull_meV_per_atom": 0, "band_gap_eV": 3.03, "band_gap_with_spin_orbit_eV": 3.03, "magnetic_order": "none"}, "notes_on_the_results": {"notes": ["With 2% less and more volume (steps of 0.02 in ln V), and the shape and atoms relaxed, the pressure changes by +2.05 and −1.88 GPa, which is a bulk modulus of 98.3 GPa. Each 1% of volume changes a by 0.63%, b by 0.19% and c by 0.34%, and the angles too.", "The r²SCAN gap changes by +148 meV when squeezed and by −151 meV when stretched, so dE/d ln V is −7.48 eV and dE/dP is 76.1 meV per GPa.", "The gap stays direct, so the least direct gap has nearly the same slope.", "The remaining notes are on the crystal's structure and ground state.", "Learned potentials relaxed some other structures of this formula and put them higher, and DFT didn't calculate them, so one may still be lower."]}, "run_times": {"this_property": ["r²SCAN relaxation in a fixed cell, 5 runs (16 atoms, 245 k-points): from 16 s (2 steps) to 24 s (5 steps) on 16 vCPUs (AMD EPYC), summing to 1.8 min.", "r²SCAN relaxation in a fixed cell, 2 runs (16 atoms, 245 k-points): 11 s (2 steps) and 14 s (4 steps) on 16 vCPUs (Intel Xeon).", "r²SCAN single point with band energies (16 atoms, 48 k-points, bands at 51 k-points): 19 s on 4 vCPUs (Intel Xeon).", "r²SCAN single point with band energies, 2 runs (16 atoms, 48 k-points): 11 s (bands at 58 k-points) and 12 s (bands at 60 k-points) on 16 vCPUs (Intel Xeon).", "Together these used 43 vCPU-minutes."]}}